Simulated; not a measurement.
{"material": "amorphous SiO₂/largely crystalline HfO₂ with an oxide layer of 50% Ce and 50% Mg", "family": "dipole layers between amorphous silica and largely crystalline hafnia", "design": {"dopant": "Ce", "codopant": "Mg", "share": 50}, "added_cations_1e14_per_cm2": {"Ce": 3.63, "Mg": 3.63}, "method": "Learned potentials made this structure. NEP89 quenched the two films, and PET-MAD relaxed them, and then, with every mass set to 25 u, melted the middle of the stack at 5000 K, held it at 3200 K for 4.5 ps, cooled it to 1400 K in 9 ps and then to 100 K, and relaxed it. r²SCAN at 500 eV (PAW, Γ point, dipole correction) then relaxed it for up to 12 steps, towards 0.12 eV/Å. Atoms tagged 0 stayed where the potentials put them, and those tagged 2 moved as one body. The undoped stacks' and crystalline oxides' values were calculated beforehand in the DFT code, with the same PAW files. A threshold shift is the vacuum step of a blank, which is the same stack with a layer of HfO₂, less this stack's.", "check_against_measurements": "This method missed its check: for six elements, differences between mean shifts were 0.32 V off, where 0.25 was allowed and predicting no change gives 0.44. That supports a large change's direction, and not its size. The other quantities are unchecked. No measured shift was compared for Ce.", "limits": "There is no silicon channel, gate metal or fixed charge, and the layer was put at the interface by hand. The potentials have no explicit long-range electrostatics. PET-MAD's energies favour large dipoles more than r²SCAN's do, so it probably exaggerates differences between layers. The slab's free faces can set its gap. The melt's height is fixed by an assumed volume for each oxide, which the added thickness mostly repeats.", "note": "This is one small glass. Its step scatters from glass to glass by 0.6 to 1.2 V, depending on the layer, so only the mean of many is a prediction. A state's shares are as the DFT code divides it among the atoms, and another division would give other shares.", "zero_of_the_shifts": "The blank only adds HfO₂ to HfO₂, which should shift nothing, yet its vacuum step lies 0.26 ± 0.05 V from that of the stack with no layer, for an unknown cause. So the zero of these shifts is unsure by about that much, and those from the blank were mostly more negative than the measured ones.", "threshold_shift_of_all_cells_V": {"mean": -0.422, "standard_error": 0.064, "cells": 125, "mean_from_the_stack_with_no_layer": -0.147}, "r2SCAN": {"vacuum_step_hafnia_less_silica_eV": -0.751, "slab_gap_eV": 1.554, "highest_filled_state_shares": {"O": 0.95, "Si": 0.0, "Hf": 0.04, "Mg": 0.0, "Ce": 0.0}, "lowest_empty_state_shares": {"O": 0.03, "Si": 0.0, "Hf": 0.0, "Mg": 0.0, "Ce": 0.97}, "threshold_shift_V": -0.2, "largest_force_left_eV_per_angstrom": 0.112, "dopants": {"Ce": {"effective_coordination_number": 4.25, "oxygen_bond_angstrom": 2.19, "share_of_its_oxygens_on_Si": 0.17, "share_of_its_oxygens_on_Hf": 0.72}, "Mg": {"effective_coordination_number": 3.88, "oxygen_bond_angstrom": 2.001, "share_of_its_oxygens_on_Si": 0.24, "share_of_its_oxygens_on_Hf": 0.76}}, "Si_O_Si_bridges": 43, "oxygens_on_one_Si": 10, "O_O_bonds": 0}, "structure_from_the_learned_potentials": {"cell_angstrom": [10.5, 10.5, 29.0], "elements": "O O O O Si O O Si O O O Si O O Si O O Si O O O O O O O O O O Si O Si O Si O O Si O Si O O O O Si O Si O O Si O O Si Si Si O O Si O O O O O Si Si O Si Si O Si Si Si O O O O O O O O O O Hf Hf Hf Hf Hf O Hf O O Hf Hf O O O O O O O O Hf O O O Hf Hf O Hf O O Hf Hf O Hf O O Hf O O O O O O Hf O O Hf Hf Hf O O Hf Hf Hf O Hf O O O O O O O O O Mg O O Ce O O O O Mg O Ce O O Mg O O O Ce Mg Ce", "tags": "01000010101100001000110010110110011101110110101010101000111111100011011021212121222121112212122222112212122111122221211112211211211122221111122111111111111111111111", "positions_angstrom": [[1.927, 1.31, 7.855], [7.302, 9.236, 12.516], [3.949, 4.829, 6.084], [0.362, 1.265, 5.734], [1.901, 1.433, 6.222], [4.692, 8.739, 5.6], [6.685, 6.412, 12.495], [2.369, 4.428, 6.214], [1.297, 1.312, 12.233], [0.579, 6.617, 7.657], [0.576, 6.485, 11.938], [3.594, 4.649, 12.279], [9.398, 4.539, 7.435], [5.057, 4.369, 8.284], [8.849, 8.543, 6.279], [2.846, 0.21, 5.707], [0.856, 0.013, 9.998], [0.757, 1.27, 8.971], [10.086, 7.746, 5.558], [2.122, 8.178, 6.078], [9.46, 0.188, 11.923], [8.725, 5.202, 11.713], [7.41, 8.107, 5.646], [7.438, 3.297, 8.66], [5.256, 2.499, 10.081], [5.612, 6.641, 6.893], [4.838, 7.86, 9.698], [2.319, 7.652, 10.295], [5.364, 5.053, 6.853], [0.343, 3.836, 12.11], [5.479, 1.129, 10.951], [6.166, 9.104, 7.718], [8.04, 3.655, 7.183], [2.833, 3.416, 11.563], [0.052, 5.135, 9.769], [8.694, 8.184, 9.43], [9.86, 1.13, 8.167], [0.519, 0.045, 11.593], [7.18, 8.064, 15.939], [0.895, 2.547, 9.945], [2.357, 2.89, 5.66], [8.082, 9.546, 9.987], [7.375, 5.946, 11.126], [6.804, 4.389, 6.372], [1.383, 2.758, 11.486], [1.598, 4.3, 7.669], [4.034, 8.161, 12.282], [5.981, 8.136, 6.41], [7.11, 1.084, 11.197], [1.528, 5.65, 5.459], [4.724, 7.525, 18.19], [9.491, 1.085, 6.579], [6.042, 3.703, 9.397], [8.904, 10.156, 6.128], [3.611, 9.394, 7.906], [0.962, 7.053, 6.14], [6.096, 5.436, 15.006], [10.171, 8.011, 10.048], [7.781, 6.945, 9.936], [4.781, 1.109, 12.363], [6.458, 4.754, 10.553], [7.962, 10.251, 11.453], [3.835, 7.38, 10.878], [8.875, 8.168, 7.853], [4.966, 9.235, 8.796], [0.256, 5.11, 8.173], [3.903, 5.77, 11.144], [10.296, 5.152, 11.369], [3.306, 9.262, 6.306], [0.902, 7.796, 11.01], [5.11, 10.439, 9.86], [8.444, 2.309, 6.359], [2.54, 6.61, 23.479], [7.109, 4.113, 17.269], [2.535, 1.36, 23.482], [4.594, 8.614, 17.053], [6.037, 9.05, 23.538], [2.389, 9.376, 15.168], [4.284, 1.4, 21.528], [3.895, 2.929, 15.414], [9.538, 5.238, 22.008], [4.288, 2.653, 23.112], [0.789, 7.902, 23.109], [7.241, 6.034, 16.493], [7.786, 7.902, 23.109], [8.969, 5.24, 15.805], [1.221, 7.212, 19.41], [9.63, 0.281, 19.89], [7.787, 1.402, 21.527], [0.788, 2.652, 23.11], [0.96, 0.711, 18.878], [2.538, 9.05, 23.541], [4.868, 4.114, 13.125], [0.789, 4.124, 21.721], [0.784, 1.401, 21.526], [2.538, 3.801, 23.539], [9.536, 6.606, 23.48], [7.785, 6.652, 21.525], [4.166, 7.132, 14.777], [0.495, 5.409, 16.159], [6.036, 6.609, 23.48], [9.538, 3.798, 23.533], [9.805, 7.949, 19.47], [2.54, 10.488, 22.013], [6.24, 9.899, 16.748], [6.037, 1.36, 23.482], [6.037, 5.239, 22.009], [10.068, 0.138, 17.192], [9.437, 4.912, 20.001], [7.769, 7.846, 19.666], [4.609, 1.405, 19.337], [7.787, 9.375, 21.722], [6.038, 10.489, 22.012], [9.538, 9.046, 23.533], [6.038, 3.8, 23.536], [7.667, 4.193, 19.213], [4.285, 6.65, 21.523], [0.479, 6.097, 17.986], [2.054, 0.912, 17.102], [2.721, 0.375, 19.822], [5.914, 5.078, 19.939], [4.287, 4.123, 21.722], [4.287, 7.901, 23.11], [7.852, 6.326, 18.428], [1.4, 8.935, 18.261], [7.788, 2.653, 23.11], [7.847, 0.967, 19.14], [4.106, 4.973, 15.059], [4.288, 9.373, 21.723], [2.25, 5.191, 19.919], [2.342, 2.812, 16.804], [4.12, 5.03, 19.078], [9.539, 10.488, 22.01], [0.791, 9.375, 21.723], [2.538, 5.238, 22.009], [7.787, 4.125, 21.721], [6.089, 0.1, 19.934], [7.383, 1.063, 17.061], [1.205, 2.648, 18.639], [3.823, 3.195, 18.423], [7.206, 2.793, 14.5], [9.538, 1.356, 23.482], [0.786, 6.649, 21.525], [5.107, 6.046, 17.505], [6.774, 4.476, 13.453], [5.798, 7.901, 19.31], [8.869, 2.664, 18.535], [2.251, 7.848, 14.044], [3.31, 7.096, 18.862], [7.825, 9.373, 18.282], [6.409, 2.516, 19.44], [0.514, 7.226, 15.339], [3.044, 9.805, 16.98], [2.558, 5.002, 16.441], [5.891, 8.234, 13.781], [0.498, 3.353, 16.012], [4.723, 0.52, 17.588], [0.599, 4.06, 19.665], [2.728, 5.295, 13.528], [5.736, 10.259, 14.88], [1.016, 9.053, 12.1], [8.482, 2.766, 16.17], [5.25, 1.737, 14.16], [9.886, 8.723, 17.168]]}, "structure_after_r2SCAN": {"cell_angstrom": [10.5, 10.5, 29.0], "elements": "O O O O Si O O Si O O O Si O O Si O O Si O O O O O O O O O O Si O Si O Si O O Si O Si O O O O Si O Si O O Si O O Si Si Si O O Si O O O O O Si Si O Si Si O Si Si Si O O O O O O O O O O Hf Hf Hf Hf Hf O Hf O O Hf Hf O O O O O O O O Hf O O O Hf Hf O Hf O O Hf Hf O Hf O O Hf O O O O O O Hf O O Hf Hf Hf O O Hf Hf Hf O Hf O O O O O O O O O Mg O O Ce O O O O Mg O Ce O O Mg O O O Ce Mg Ce", "tags": "01000010101100001000110010110110011101110110101010101000111111100011011021212121222121112212122222112212122111122221211112211211211122221111122111111111111111111111", "positions_angstrom": [[1.927, 1.31, 7.855], [7.42, 9.248, 12.429], [3.949, 4.829, 6.084], [0.362, 1.265, 5.734], [1.901, 1.433, 6.222], [4.692, 8.739, 5.6], [6.654, 6.509, 12.376], [2.369, 4.428, 6.214], [1.328, 1.322, 12.236], [0.579, 6.617, 7.657], [0.585, 6.476, 11.932], [3.542, 4.685, 12.316], [9.398, 4.539, 7.435], [5.057, 4.369, 8.284], [8.849, 8.543, 6.279], [2.846, 0.21, 5.707], [0.895, 0.005, 9.986], [0.757, 1.27, 8.971], [10.086, 7.746, 5.558], [2.122, 8.178, 6.078], [9.49, 0.285, 11.868], [8.699, 5.248, 11.678], [7.41, 8.107, 5.646], [7.438, 3.297, 8.66], [5.24, 2.489, 10.056], [5.612, 6.641, 6.893], [4.824, 7.831, 9.646], [2.294, 7.704, 10.301], [5.364, 5.053, 6.853], [0.281, 3.823, 12.107], [5.491, 1.131, 10.934], [6.166, 9.104, 7.718], [8.04, 3.655, 7.183], [2.792, 3.464, 11.564], [0.052, 5.13, 9.766], [8.681, 8.212, 9.417], [9.86, 1.13, 8.167], [0.547, 0.065, 11.576], [7.368, 7.988, 15.716], [0.876, 2.544, 9.95], [2.357, 2.89, 5.66], [8.118, 9.613, 9.919], [7.352, 5.988, 11.052], [6.804, 4.389, 6.372], [1.361, 2.769, 11.49], [1.598, 4.3, 7.669], [4.093, 8.254, 12.198], [5.981, 8.136, 6.41], [7.128, 1.127, 11.15], [1.528, 5.65, 5.459], [4.904, 7.429, 17.788], [9.491, 1.085, 6.579], [6.037, 3.692, 9.389], [8.904, 10.156, 6.128], [3.611, 9.394, 7.906], [0.962, 7.053, 6.14], [6.372, 5.34, 14.801], [10.133, 7.993, 10.07], [7.742, 6.967, 9.85], [4.826, 1.104, 12.358], [6.459, 4.739, 10.554], [8.007, 10.31, 11.389], [3.822, 7.414, 10.847], [8.875, 8.168, 7.853], [4.966, 9.235, 8.796], [0.256, 5.11, 8.173], [3.806, 5.823, 11.185], [10.278, 5.157, 11.359], [3.306, 9.262, 6.306], [0.876, 7.806, 11.014], [5.124, 10.423, 9.865], [8.444, 2.309, 6.359], [2.774, 6.541, 23.216], [7.384, 4.039, 16.992], [2.77, 1.292, 23.219], [4.748, 8.51, 16.644], [6.272, 8.981, 23.275], [2.709, 9.428, 14.868], [4.519, 1.331, 21.265], [4.166, 2.883, 15.298], [9.772, 5.17, 21.745], [4.522, 2.584, 22.849], [1.023, 7.833, 22.846], [7.568, 5.961, 16.211], [8.021, 7.834, 22.846], [9.294, 5.198, 15.557], [1.452, 7.131, 19.164], [9.868, 0.19, 19.647], [8.021, 1.334, 21.264], [1.022, 2.583, 22.847], [1.191, 0.717, 18.704], [2.772, 8.981, 23.278], [4.897, 4.202, 13.038], [1.023, 4.055, 21.458], [1.018, 1.332, 21.263], [2.772, 3.732, 23.276], [9.77, 6.538, 23.217], [8.019, 6.583, 21.262], [4.334, 7.012, 14.555], [0.814, 5.336, 15.961], [6.27, 6.54, 23.216], [9.772, 3.729, 23.27], [10.011, 7.852, 19.156], [2.774, 10.42, 21.75], [6.456, 9.799, 16.66], [6.272, 1.291, 23.219], [6.272, 5.17, 21.746], [10.269, 0.212, 16.993], [9.631, 4.872, 19.753], [7.978, 7.754, 19.401], [4.844, 1.335, 19.122], [8.021, 9.306, 21.459], [6.272, 10.42, 21.749], [9.772, 8.978, 23.27], [6.272, 3.732, 23.273], [7.887, 4.138, 18.956], [4.52, 6.581, 21.26], [0.724, 5.866, 17.841], [2.25, 0.844, 16.911], [2.956, 0.301, 19.585], [6.125, 5.051, 19.648], [4.522, 4.054, 21.459], [4.521, 7.832, 22.847], [8.07, 6.25, 18.161], [1.593, 8.865, 18.01], [8.022, 2.584, 22.847], [8.107, 0.929, 18.914], [4.375, 4.961, 15.033], [4.522, 9.304, 21.46], [2.501, 5.161, 19.674], [2.581, 2.732, 16.62], [4.324, 4.959, 18.793], [9.773, 10.419, 21.747], [1.026, 9.306, 21.46], [2.772, 5.169, 21.746], [8.021, 4.056, 21.458], [6.348, 0.021, 19.663], [7.566, 1.01, 16.858], [1.47, 2.629, 18.449], [4.09, 3.092, 18.244], [7.385, 2.713, 14.291], [9.772, 1.287, 23.219], [1.021, 6.58, 21.262], [5.291, 5.931, 17.145], [6.854, 4.35, 13.214], [6.043, 7.893, 18.813], [9.128, 2.615, 18.283], [2.41, 7.826, 13.898], [3.524, 7.053, 18.542], [8.112, 9.319, 18.04], [6.661, 2.461, 19.209], [0.792, 7.268, 15.333], [3.255, 9.762, 16.742], [2.848, 4.921, 16.46], [5.994, 8.255, 13.705], [0.781, 3.304, 15.782], [4.902, 0.395, 17.397], [0.814, 4.123, 19.322], [2.697, 5.23, 13.632], [5.994, 10.237, 14.786], [0.972, 9.06, 12.104], [8.714, 2.666, 15.934], [5.423, 1.63, 14.153], [10.133, 8.768, 16.977]]}, "run_times": ["melt and quench of 2 cells with the learned potential PET-MAD, 64 runs (164 atoms): 2,116 to 5,305 s each on 4 vCPUs (AMD EPYC, Intel Xeon).", "r²SCAN relaxation, 128 runs (164 atoms): 418 to 20,547 s each on 16 vCPUs (AMD EPYC, Intel Xeon).", "HSE06 single point, 4 runs (164 atoms): 503 to 865 s each on 16 vCPUs (AMD EPYC, Intel Xeon)."]}